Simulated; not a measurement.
{"series": "Wet etching of Si(SiH₃)F₂–SiH₃, with 6 further water molecules", "what_changes": "the etchant", "about": "These values are gathered from the members' own records, and the series may have further members that aren't given here. A pair of members is compared in the methods that have both. The methods disagree on it if two put it in opposite orders, each by more than any stated margin, and it's otherwise too close to tell if one is within that margin. Signs are counted likewise. A percentage is null where the mean size is within the margin. Agreement between methods doesn't show that they're right.", "quantities": [{"quantity": "the free-energy barrier at 25 °C, in kJ/mol, as the largest rise from the separate reactants, their complex or an intermediate", "methods_and_checks": ["Each cluster is a free molecule, whose name gives the bond that breaks after a dash, or as atoms 1 and 2 of its SMILES, and one step's rate isn't a film's etch rate. The functionals' values are def2-TZVPD single points by PySCF 2.15.1, in SMD water unless another continuum is named, on B3LYP-D4's structures, which a learned potential proposed, and with B3LYP-D4's vibrations. Any CCSD(T) is Psi4 1.11's DLPNO, with MP2's correction to the basis limit and ωB97M-V's solvation. The separate reactants are the cluster alone, and the etchant with its waters, each at 1 mol/L but for water, which is pure. Every method's barrier is along the path whose top is the lowest found by ωB97M-V, though it may start from a minimum beside that path, and every method's highest free energy is on that same path, which needn't be the lowest by the other methods. These calculations missed their check against measurements. ωB97M-V's barriers are 13 kJ/mol (17%) off on average for molecules in water, and order 49 of 53 clearly different pairs rightly, but its differences are about as far off as the measured ones are large. Against films' etch rates it's 27 kJ/mol (30%) off for Si, Ge and their compounds, and 44 (54%) too low for metals' oxides. It orders only 24 of 35 clear pairs of films rightly, and wrongly makes nitride faster than silica in dilute HF, and Ge slower than Si in H₂O₂.", {"for": ["OH⁻"], "about": "Water's own path also runs in such a bath, so a barrier above water's doesn't mean that this etchant slows the step."}, {"for": ["H₂O₂, as an oxidant", "HO₂⁻, as an oxidant"], "about": "In our oxidations by peroxides, ωB97M-V is on average 14 kJ/mol (about 12% of the barrier) above CCSD(T) at 100 highest saddles whose O–O is over 1.7 Å, by up to 49, but on average level with it at 292 shorter ones. So a barrier with a long O–O is probably too high, and its choice between two mechanisms with unlike O–O lengths is unreliable."}, {"for": ["H₂O₂, as an oxidant", "HO₂⁻, as an oxidant"], "about": "The products' complex is the lowest oxidised form that was found, which may lie further steps beyond the last saddle."}], "members": [{"member": "water", "note": "Associative.", "ωB97M-V": 66.1, "PBE0-D3(BJ)": 61.8, "r²SCAN-D4": 59.8, "LC-ωPBE-D3(BJ)": 76.4, "ωB97M-V in C-PCM": 78.9}, {"member": "OH⁻", "note": "Associative. Its record lists a doubt.", "ωB97M-V": 41.1, "PBE0-D3(BJ)": 37.2, "r²SCAN-D4": 39.3, "LC-ωPBE-D3(BJ)": 56.9, "ωB97M-V in C-PCM": 38.1}, {"member": "HF", "note": "Associative. Its record lists a doubt.", "ωB97M-V": 73.7, "PBE0-D3(BJ)": 86.2, "r²SCAN-D4": 75.5, "LC-ωPBE-D3(BJ)": 97.8, "ωB97M-V in C-PCM": 88.0}, {"member": "F⁻", "note": "Associative. Its record lists a doubt.", "ωB97M-V": 62.4, "PBE0-D3(BJ)": 69.1, "r²SCAN-D4": 60.1, "LC-ωPBE-D3(BJ)": 88.2, "ωB97M-V in C-PCM": 66.6}, {"member": "HF₂⁻", "note": "Associative. Its record lists a doubt.", "ωB97M-V": 41.1, "PBE0-D3(BJ)": 55.1, "r²SCAN-D4": 47.2, "LC-ωPBE-D3(BJ)": 65.9, "ωB97M-V in C-PCM": 51.2}, {"member": "H₂O₂, as an oxidant", "note": "Oxidation in several steps.", "ωB97M-V": 64.2, "PBE0-D3(BJ)": 49.7, "r²SCAN-D4": 24.8, "LC-ωPBE-D3(BJ)": 85.0, "ωB97M-V in C-PCM": 73.6}, {"member": "HO₂⁻, as an oxidant", "note": "Oxidation in several steps. Its record lists a doubt.", "ωB97M-V": 31.4, "PBE0-D3(BJ)": 30.7, "r²SCAN-D4": 29.4, "LC-ωPBE-D3(BJ)": 48.0, "ωB97M-V in C-PCM": 31.6}], "agreement": {"margin": 4.0, "all methods": {"on_each_member's_sign": {"agree": 7, "disagree": 0}, "on_each_pair's_order": {"agree": 14, "disagree": 6, "too_close_to_tell": 1}}, "PBE0-D3(BJ) against ωB97M-V": {"on_each_member's_sign": {"agree": 7, "disagree": 0}, "on_each_pair's_order": {"agree": 16, "disagree": 1, "too_close_to_tell": 4}, "mean_difference": 1.4, "mean_absolute_difference_as_percent_of_the_mean_size": 14.9, "mean_absolute_difference_in_changes_between_members_as_percent_of_their_mean_size": 64.8}, "r²SCAN-D4 against ωB97M-V": {"on_each_member's_sign": {"agree": 7, "disagree": 0}, "on_each_pair's_order": {"agree": 14, "disagree": 3, "too_close_to_tell": 4}, "mean_difference": -6.27, "mean_absolute_difference_as_percent_of_the_mean_size": 15.7, "mean_absolute_difference_in_changes_between_members_as_percent_of_their_mean_size": 76.6}, "LC-ωPBE-D3(BJ) against ωB97M-V": {"on_each_member's_sign": {"agree": 7, "disagree": 0}, "on_each_pair's_order": {"agree": 17, "disagree": 0, "too_close_to_tell": 4}, "mean_difference": 19.7, "mean_absolute_difference_as_percent_of_the_mean_size": 36.4, "mean_absolute_difference_in_changes_between_members_as_percent_of_their_mean_size": 36.0}, "ωB97M-V in C-PCM against ωB97M-V": {"on_each_member's_sign": {"agree": 7, "disagree": 0}, "on_each_pair's_order": {"agree": 17, "disagree": 0, "too_close_to_tell": 4}, "mean_difference": 6.86, "mean_absolute_difference_as_percent_of_the_mean_size": 14.2, "mean_absolute_difference_in_changes_between_members_as_percent_of_their_mean_size": 41.5}}}, {"quantity": "the path's highest free energy above the separate reactants at 25 °C, in kJ/mol", "methods_and_checks": ["Each cluster is a free molecule, whose name gives the bond that breaks after a dash, or as atoms 1 and 2 of its SMILES, and one step's rate isn't a film's etch rate. The functionals' values are def2-TZVPD single points by PySCF 2.15.1, in SMD water unless another continuum is named, on B3LYP-D4's structures, which a learned potential proposed, and with B3LYP-D4's vibrations. Any CCSD(T) is Psi4 1.11's DLPNO, with MP2's correction to the basis limit and ωB97M-V's solvation. The separate reactants are the cluster alone, and the etchant with its waters, each at 1 mol/L but for water, which is pure. Every method's barrier is along the path whose top is the lowest found by ωB97M-V, though it may start from a minimum beside that path, and every method's highest free energy is on that same path, which needn't be the lowest by the other methods. These calculations missed their check against measurements. ωB97M-V's barriers are 13 kJ/mol (17%) off on average for molecules in water, and order 49 of 53 clearly different pairs rightly, but its differences are about as far off as the measured ones are large. Against films' etch rates it's 27 kJ/mol (30%) off for Si, Ge and their compounds, and 44 (54%) too low for metals' oxides. It orders only 24 of 35 clear pairs of films rightly, and wrongly makes nitride faster than silica in dilute HF, and Ge slower than Si in H₂O₂.", {"for": ["OH⁻"], "about": "Water's own path also runs in such a bath, so a barrier above water's doesn't mean that this etchant slows the step."}, {"for": ["H₂O₂, as an oxidant", "HO₂⁻, as an oxidant"], "about": "In our oxidations by peroxides, ωB97M-V is on average 14 kJ/mol (about 12% of the barrier) above CCSD(T) at 100 highest saddles whose O–O is over 1.7 Å, by up to 49, but on average level with it at 292 shorter ones. So a barrier with a long O–O is probably too high, and its choice between two mechanisms with unlike O–O lengths is unreliable."}, {"for": ["H₂O₂, as an oxidant", "HO₂⁻, as an oxidant"], "about": "The products' complex is the lowest oxidised form that was found, which may lie further steps beyond the last saddle."}], "members": [{"member": "water", "ωB97M-V": 66.1, "PBE0-D3(BJ)": 61.8, "r²SCAN-D4": 59.8, "LC-ωPBE-D3(BJ)": 76.4, "ωB97M-V in C-PCM": 78.9}, {"member": "OH⁻", "ωB97M-V": 24.5, "PBE0-D3(BJ)": 32.8, "r²SCAN-D4": 27.3, "LC-ωPBE-D3(BJ)": 29.6, "ωB97M-V in C-PCM": 20.8}, {"member": "HF", "ωB97M-V": 73.7, "PBE0-D3(BJ)": 86.2, "r²SCAN-D4": 75.5, "LC-ωPBE-D3(BJ)": 97.8, "ωB97M-V in C-PCM": 88.0}, {"member": "F⁻", "ωB97M-V": 62.4, "PBE0-D3(BJ)": 69.1, "r²SCAN-D4": 60.1, "LC-ωPBE-D3(BJ)": 88.2, "ωB97M-V in C-PCM": 59.6}, {"member": "HF₂⁻", "ωB97M-V": 41.1, "PBE0-D3(BJ)": 55.1, "r²SCAN-D4": 47.2, "LC-ωPBE-D3(BJ)": 65.9, "ωB97M-V in C-PCM": 51.2}, {"member": "H₂O₂, as an oxidant", "ωB97M-V": 64.2, "PBE0-D3(BJ)": 49.7, "r²SCAN-D4": 24.8, "LC-ωPBE-D3(BJ)": 85.0, "ωB97M-V in C-PCM": 73.6}, {"member": "HO₂⁻, as an oxidant", "ωB97M-V": 31.4, "PBE0-D3(BJ)": 30.7, "r²SCAN-D4": 29.4, "LC-ωPBE-D3(BJ)": 34.0, "ωB97M-V in C-PCM": 22.6}], "agreement": {"margin": 4.0, "all methods": {"on_each_member's_sign": {"agree": 7, "disagree": 0}, "on_each_pair's_order": {"agree": 14, "disagree": 5, "too_close_to_tell": 2}}, "PBE0-D3(BJ) against ωB97M-V": {"on_each_member's_sign": {"agree": 7, "disagree": 0}, "on_each_pair's_order": {"agree": 16, "disagree": 1, "too_close_to_tell": 4}, "mean_difference": 3.14, "mean_absolute_difference_as_percent_of_the_mean_size": 16.8, "mean_absolute_difference_in_changes_between_members_as_percent_of_their_mean_size": 53.4}, "r²SCAN-D4 against ωB97M-V": {"on_each_member's_sign": {"agree": 7, "disagree": 0}, "on_each_pair's_order": {"agree": 14, "disagree": 2, "too_close_to_tell": 5}, "mean_difference": -5.61, "mean_absolute_difference_as_percent_of_the_mean_size": 16.7, "mean_absolute_difference_in_changes_between_members_as_percent_of_their_mean_size": 66.1}, "LC-ωPBE-D3(BJ) against ωB97M-V": {"on_each_member's_sign": {"agree": 7, "disagree": 0}, "on_each_pair's_order": {"agree": 18, "disagree": 0, "too_close_to_tell": 3}, "mean_difference": 16.2, "mean_absolute_difference_as_percent_of_the_mean_size": 31.2, "mean_absolute_difference_in_changes_between_members_as_percent_of_their_mean_size": 51.1}, "ωB97M-V in C-PCM against ωB97M-V": {"on_each_member's_sign": {"agree": 7, "disagree": 0}, "on_each_pair's_order": {"agree": 17, "disagree": 0, "too_close_to_tell": 4}, "mean_difference": 4.47, "mean_absolute_difference_as_percent_of_the_mean_size": 17.0, "mean_absolute_difference_in_changes_between_members_as_percent_of_their_mean_size": 48.0}}}, {"quantity": "the free energy of the whole reaction with the neutral reagent, between separate molecules with no explicit water at 25 °C, in kJ/mol", "methods_and_checks": ["Each cluster is a free molecule, whose name gives the bond that breaks after a dash, or as atoms 1 and 2 of its SMILES, and one step's rate isn't a film's etch rate. The functionals' values are def2-TZVPD single points by PySCF 2.15.1, in SMD water unless another continuum is named, on B3LYP-D4's structures, which a learned potential proposed, and with B3LYP-D4's vibrations. Any CCSD(T) is Psi4 1.11's DLPNO, with MP2's correction to the basis limit and ωB97M-V's solvation. The separate reactants are the cluster alone, and the etchant with its waters, each at 1 mol/L but for water, which is pure.", "Against eight measured equilibria, ωB97M-V's net reactions are 28 kJ/mol (109%) too favourable for the four in which HF replaces a borate's OH, and 6 (47%) off on average for the rest.", {"for": ["HF"], "about": "Against the NBS tables (Wagman et al., J. Phys. Chem. Ref. Data 11, Suppl. 2, 1982), ωB97M-V in SMD hydrates a lone HF 14 kJ/mol (43%) too weakly, and a water 4 kJ/mol (16%) too strongly, which by itself makes the side with HF too high."}], "members": [{"member": "water", "ωB97M-V": -133.8, "PBE0-D3(BJ)": -112.8, "r²SCAN-D4": -127.5, "LC-ωPBE-D3(BJ)": -120.1, "CCSD(T)": -129.5, "ωB97M-V in C-PCM": -138.4}, {"member": "HF", "ωB97M-V": -158.3, "PBE0-D3(BJ)": -135.7, "r²SCAN-D4": -154.2, "LC-ωPBE-D3(BJ)": -142.3, "CCSD(T)": -155.2, "ωB97M-V in C-PCM": -159.9}, {"member": "H₂O₂, as an oxidant", "ωB97M-V": -549.8, "PBE0-D3(BJ)": -523.6, "r²SCAN-D4": -539.0, "LC-ωPBE-D3(BJ)": -538.9, "CCSD(T)": -560.7, "ωB97M-V in C-PCM": -552.3}], "agreement": {"margin": 4.0, "all methods": {"on_each_member's_sign": {"agree": 3, "disagree": 0}, "on_each_pair's_order": {"agree": 3, "disagree": 0}}, "PBE0-D3(BJ) against ωB97M-V": {"on_each_member's_sign": {"agree": 3, "disagree": 0}, "on_each_pair's_order": {"agree": 3, "disagree": 0}, "mean_difference": 23.3, "mean_absolute_difference_as_percent_of_the_mean_size": 8.3, "mean_absolute_difference_in_changes_between_members_as_percent_of_their_mean_size": 1.2}, "r²SCAN-D4 against ωB97M-V": {"on_each_member's_sign": {"agree": 3, "disagree": 0}, "on_each_pair's_order": {"agree": 3, "disagree": 0}, "mean_difference": 7.07, "mean_absolute_difference_as_percent_of_the_mean_size": 2.5, "mean_absolute_difference_in_changes_between_members_as_percent_of_their_mean_size": 1.6}, "LC-ωPBE-D3(BJ) against ωB97M-V": {"on_each_member's_sign": {"agree": 3, "disagree": 0}, "on_each_pair's_order": {"agree": 3, "disagree": 0}, "mean_difference": 13.5, "mean_absolute_difference_as_percent_of_the_mean_size": 4.8, "mean_absolute_difference_in_changes_between_members_as_percent_of_their_mean_size": 1.2}, "CCSD(T) against ωB97M-V": {"on_each_member's_sign": {"agree": 3, "disagree": 0}, "on_each_pair's_order": {"agree": 3, "disagree": 0}, "mean_difference": -1.17, "mean_absolute_difference_as_percent_of_the_mean_size": 2.2, "mean_absolute_difference_in_changes_between_members_as_percent_of_their_mean_size": 3.7}, "ωB97M-V in C-PCM against ωB97M-V": {"on_each_member's_sign": {"agree": 3, "disagree": 0}, "on_each_pair's_order": {"agree": 3, "disagree": 0}, "mean_difference": -2.9, "mean_absolute_difference_as_percent_of_the_mean_size": 1.0, "mean_absolute_difference_in_changes_between_members_as_percent_of_their_mean_size": 0.7}}}]}